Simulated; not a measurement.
{"formula": "YBi2O4I", "space_group": "P4/mmm", "property": "large polarons", "method": {"name": "r²SCAN, by Fröhlich's model and Feynman's solution of it, from the band masses, the Born charges and the vibrations at Γ", "program": "dft", "known_error": "In our tests on six simple semiconductors and halides, the electrons' coupling lay within 20% of the value that follows from measurements in five (listed by Devreese, arXiv:cond-mat/0004497) and was half of it in CuCl (whose measured phonon we took from memory), and holes, edges of d or f bands and compounds of Pb, Bi or Po weren't tested."}, "notes": ["Spin–orbit coupling is left out. Where an edge is made of the levels of Bi or I, other than s levels, it can change that carrier's mass severalfold, and the other values change with the mass.", "Masses are in electron masses, at the polar phonons' energy from each band edge, and α is the Fröhlich coupling. The model leaves out short-range forces, which can trap a carrier whatever its α.", "The remaining notes are on the crystal's structure and ground state.", "The gap in r²SCAN is typically 20 to 30% too narrow, by our tests.", "With spin–orbit coupling a gap in r²SCAN is usually too narrow, so it needn't be nearer the real one than the gap without."], "values": {"electron_frohlich_coupling": 1.22, "electron_polaron_binding_meV": 51, "electron_polaron_mass_m_e": 0.3, "hole_frohlich_coupling": 2.94, "hole_polaron_binding_meV": 123, "hole_polaron_mass_m_e": 2.3, "mean_longitudinal_polar_phonon_meV": 42}, "structure": {"cell": {"a": 3.91, "c": 9.681}, "sites": [["Y", "1a", 0, 0, 0], ["Bi", "2h", 0.5, 0.5, 0.2545], ["O", "4i", 0, 0.5, 0.1418], ["I", "1b", 0, 0, 0.5]], "relaxed_in": "r²SCAN", "starting_structure": "a measured one from the Crystallography Open Database"}, "ground_state": {"method": "r²SCAN", "program": "dft", "energy_above_hull_meV_per_atom": 0, "magnetic_order": "none"}, "notes_on_the_results": {"notes": ["ε∞ is 5.94 and ε₀ is 25.0, and 1/ε∞ − 1/ε₀, as a mean over directions, is 0.128. The longitudinal polar modes that screen most lie between 10 and 65 meV. One mean stands for them only roughly.", "Electrons, at Γ: the conductivity mass is 0.24, and α uses ⟨√m⟩² = 0.24. Summed over the polar modes, α is 1.22, and with a mean phonon of 41 meV the length √(ħ/2mω) is 19.4 Å. The polaron is bound by 51.4 meV, and its mass is 0.30.", "Holes, at X: the conductivity mass is 0.72, and α uses ⟨√m⟩² = 1.3. Summed over the polar modes, α is 2.94, and with a mean phonon of 40 meV the length √(ħ/2mω) is 8.4 Å. The polaron is bound by 123 meV, and its mass is 2.3. With the band's anisotropy, the coupling adds to the polaron's mass, to first order, as α = 5.05 would in a round band. By direction and band, the masses run from about 0.24 to 92 or more, so one mass stands for them only roughly. The band is no ellipsoid, and by a rough estimate its warping could change the polaron's mass by a tenth to a fifth.", "Each band within 0.12 eV of an edge is calculated out to 0.4 Å⁻¹ from it, and interpolated smoothly between the calculated directions. The conductivity mass is from the carriers' mean squared speed in those bands, by Boltzmann's weights. Their kT is set to two fifths of the phonons' energy, so that a parabolic band's current would be carried at that energy.", "For the coupling and the range of masses, a band is taken as a parabola in each direction, which understates α and the polaron's mass where it flattens further out. Where it doesn't reach the phonons' energy, the parabola is fitted where it comes nearest to that, and is rough. In the coupling, a split-off band counts by its Boltzmann factor at 300 K, or is left out if it's over 0.04 eV away and flat in some direction. A polaron's mass is the conductivity mass times the factor that Feynman's whole solution gives for the ellipsoid that best fits its band."]}, "run_times": {"this_property": ["r²SCAN DFPT Γ-point phonons, permittivity and Born charges with their ground state (8 atoms, 100 k-points, further k-points of its own for the field's response): 27 s on 16 vCPUs (AMD EPYC).", "r²SCAN single point with band energies, 2 runs (8 atoms, 64 k-points): 10 s (bands at 49 k-points) and 10 s (bands at 56 k-points) on 4 vCPUs (AMD EPYC).", "r²SCAN single point with band energies (8 atoms, 64 k-points, bands at 169 k-points): 23 s on 4 vCPUs (Intel Xeon).", "Together these used 10 vCPU-minutes."]}}